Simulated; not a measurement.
{"series": "The ions of WOₙBr2, in the gas", "what_changes": "the number of O ligands, n", "about": "These values are gathered from the members' own records, and the series may have further members that aren't given here. A pair of members is compared in the methods that have both. The methods disagree on it if two put it in opposite orders, each by more than any stated margin, and it's otherwise too close to tell if one is within that margin. Signs are counted likewise. A percentage is null where the mean size is within the margin. Agreement between methods doesn't show that they're right.", "quantities": [{"quantity": "the vertical ionisation energy, in eV", "methods_and_checks": ["Single points in PySCF, in a triple-zeta basis with diffuse functions (quadruple zeta for CCSD(T)), on ωB97X-D3(BJ) structures, with a shared spin–orbit shift and, unless the value is vertical, zero-point energy. A member may never have been made. The check that follows covers only the members that are marked as within it. On 24 measured vertical ionisation energies of transition metals' compounds (d⁰ and d¹⁰ halides and oxides, metallocenes and two carbonyls), ωB97M-V is off by a mean of 0.22 eV (2.3%), which passes the limit of 5% that was set beforehand, as do its trends."], "members": [{"member": "WBr2", "ωB97M-V": 8.17, "PBE0-D3(BJ)": 8.08, "r²SCAN-D4": 7.95, "B2GP-PLYP-D3(BJ)": 7.95, "CCSD(T)": 8.01}, {"member": "WOBr2", "note": "The singlet of WOBr2 lies too close to its triplet to be sure of its spin.", "ωB97M-V": 8.87, "PBE0-D3(BJ)": 8.73, "r²SCAN-D4": 8.52, "B2GP-PLYP-D3(BJ)": 8.51, "CCSD(T)": 8.62}, {"member": "WO2Br2", "note": "In the reference determinant of B2GP-PLYP-D3(BJ), WO2Br2⁺ at the neutral's structure is a mixture of spins (⟨S²⟩ is 0.92, against 0.75 for a pure doublet), which makes B2GP-PLYP-D3(BJ) less sure.", "ωB97M-V": 11.46, "PBE0-D3(BJ)": 11.14, "r²SCAN-D4": 10.89, "B2GP-PLYP-D3(BJ)": 11.78, "CCSD(T)": 11.52}], "agreement": {"margin": 0.05, "all methods": {"on_each_member's_sign": {"agree": 3, "disagree": 0}, "on_each_pair's_order": {"agree": 3, "disagree": 0}}, "PBE0-D3(BJ) against ωB97M-V": {"on_each_member's_sign": {"agree": 3, "disagree": 0}, "on_each_pair's_order": {"agree": 3, "disagree": 0}, "mean_difference": -0.183, "mean_absolute_difference_as_percent_of_the_mean_size": 1.9, "mean_absolute_difference_in_changes_between_members_as_percent_of_their_mean_size": 7.0}, "r²SCAN-D4 against ωB97M-V": {"on_each_member's_sign": {"agree": 3, "disagree": 0}, "on_each_pair's_order": {"agree": 3, "disagree": 0}, "mean_difference": -0.38, "mean_absolute_difference_as_percent_of_the_mean_size": 4.0, "mean_absolute_difference_in_changes_between_members_as_percent_of_their_mean_size": 10.6}, "B2GP-PLYP-D3(BJ) against ωB97M-V": {"on_each_member's_sign": {"agree": 3, "disagree": 0}, "on_each_pair's_order": {"agree": 3, "disagree": 0}, "mean_difference": -0.0867, "mean_absolute_difference_as_percent_of_the_mean_size": 3.2, "mean_absolute_difference_in_changes_between_members_as_percent_of_their_mean_size": 20.7}, "CCSD(T) against ωB97M-V": {"on_each_member's_sign": {"agree": 3, "disagree": 0}, "on_each_pair's_order": {"agree": 3, "disagree": 0}, "mean_difference": -0.117, "mean_absolute_difference_as_percent_of_the_mean_size": 1.6, "mean_absolute_difference_in_changes_between_members_as_percent_of_their_mean_size": 9.4}}}, {"quantity": "the adiabatic ionisation energy, in eV", "methods_and_checks": ["Single points in PySCF, in a triple-zeta basis with diffuse functions (quadruple zeta for CCSD(T)), on ωB97X-D3(BJ) structures, with a shared spin–orbit shift and, unless the value is vertical, zero-point energy. A member may never have been made. Each ion has the lowest form that any start reached. Other isomers weren't searched for, and may lie lower. The check that follows covers only the members that are marked as within it. On 23 measured adiabatic ionisation energies of transition metals' compounds (small oxides, carbonyls, Cp compounds and three monofluorides), ωB97M-V is off by a mean of 0.22 eV (2.9%), which passes the limit of 5% that was set beforehand, as do its trends."], "members": [{"member": "WBr2", "ωB97M-V": 7.94, "PBE0-D3(BJ)": 7.86, "r²SCAN-D4": 7.76, "B2GP-PLYP-D3(BJ)": 7.75, "CCSD(T)": 7.84}, {"member": "WOBr2", "note": "The singlet of WOBr2 lies too close to its triplet to be sure of its spin.", "ωB97M-V": 8.62, "PBE0-D3(BJ)": 8.49, "r²SCAN-D4": 8.32, "B2GP-PLYP-D3(BJ)": 8.31, "CCSD(T)": 8.48}, {"member": "WO2Br2", "ωB97M-V": 11.29, "PBE0-D3(BJ)": 11.07, "r²SCAN-D4": 10.97, "B2GP-PLYP-D3(BJ)": 11.45, "CCSD(T)": 11.37}], "agreement": {"margin": 0.05, "all methods": {"on_each_member's_sign": {"agree": 3, "disagree": 0}, "on_each_pair's_order": {"agree": 3, "disagree": 0}}, "PBE0-D3(BJ) against ωB97M-V": {"on_each_member's_sign": {"agree": 3, "disagree": 0}, "on_each_pair's_order": {"agree": 3, "disagree": 0}, "mean_difference": -0.143, "mean_absolute_difference_as_percent_of_the_mean_size": 1.5, "mean_absolute_difference_in_changes_between_members_as_percent_of_their_mean_size": 4.2}, "r²SCAN-D4 against ωB97M-V": {"on_each_member's_sign": {"agree": 3, "disagree": 0}, "on_each_pair's_order": {"agree": 3, "disagree": 0}, "mean_difference": -0.267, "mean_absolute_difference_as_percent_of_the_mean_size": 2.9, "mean_absolute_difference_in_changes_between_members_as_percent_of_their_mean_size": 4.2}, "B2GP-PLYP-D3(BJ) against ωB97M-V": {"on_each_member's_sign": {"agree": 3, "disagree": 0}, "on_each_pair's_order": {"agree": 3, "disagree": 0}, "mean_difference": -0.113, "mean_absolute_difference_as_percent_of_the_mean_size": 2.4, "mean_absolute_difference_in_changes_between_members_as_percent_of_their_mean_size": 14.0}, "CCSD(T) against ωB97M-V": {"on_each_member's_sign": {"agree": 3, "disagree": 0}, "on_each_pair's_order": {"agree": 3, "disagree": 0}, "mean_difference": -0.0533, "mean_absolute_difference_as_percent_of_the_mean_size": 1.1, "mean_absolute_difference_in_changes_between_members_as_percent_of_their_mean_size": 6.6}}}, {"quantity": "the adiabatic electron affinity, in eV", "methods_and_checks": ["Single points in PySCF, in a triple-zeta basis with diffuse functions (quadruple zeta for CCSD(T)), on ωB97X-D3(BJ) structures, with a shared spin–orbit shift and, unless the value is vertical, zero-point energy. A member may never have been made. Each ion has the lowest form that any start reached. Other isomers weren't searched for, and may lie lower. The check that follows covers only the members that are marked as within it. On 36 measured adiabatic electron affinities of transition metals' compounds (mostly oxides and carbonyls, with only two halides), ωB97M-V is off by a mean of 0.20 eV (9.8%), which passes the limit of 12% that was set beforehand, as do its trends."], "members": [{"member": "WBr2", "note": "The quartet of WBr2⁻ lies too close to its sextet to be sure of its spin.", "ωB97M-V": 2.0, "PBE0-D3(BJ)": 2.05, "r²SCAN-D4": 2.0, "B2GP-PLYP-D3(BJ)": 1.96, "CCSD(T)": 2.09}, {"member": "WOBr2", "note": "The singlet of WOBr2 lies too close to its triplet to be sure of its spin.", "ωB97M-V": 2.07, "PBE0-D3(BJ)": 1.88, "r²SCAN-D4": 1.85, "B2GP-PLYP-D3(BJ)": 2.01, "CCSD(T)": 2.09}, {"member": "WO2Br2", "ωB97M-V": 2.44, "PBE0-D3(BJ)": 2.25, "r²SCAN-D4": 2.11, "B2GP-PLYP-D3(BJ)": 2.08, "CCSD(T)": 2.26}], "agreement": {"margin": 0.05, "all methods": {"on_each_member's_sign": {"agree": 3, "disagree": 0}, "on_each_pair's_order": {"agree": 2, "disagree": 1}}, "PBE0-D3(BJ) against ωB97M-V": {"on_each_member's_sign": {"agree": 3, "disagree": 0}, "on_each_pair's_order": {"agree": 2, "disagree": 1}, "mean_difference": -0.11, "mean_absolute_difference_as_percent_of_the_mean_size": 6.6, "mean_absolute_difference_in_changes_between_members_as_percent_of_their_mean_size": 54.5}, "r²SCAN-D4 against ωB97M-V": {"on_each_member's_sign": {"agree": 3, "disagree": 0}, "on_each_pair's_order": {"agree": 2, "disagree": 1}, "mean_difference": -0.183, "mean_absolute_difference_as_percent_of_the_mean_size": 8.4, "mean_absolute_difference_in_changes_between_members_as_percent_of_their_mean_size": 75.0}, "B2GP-PLYP-D3(BJ) against ωB97M-V": {"on_each_member's_sign": {"agree": 3, "disagree": 0}, "on_each_pair's_order": {"agree": 2, "disagree": 0, "too_close_to_tell": 1}, "mean_difference": -0.153, "mean_absolute_difference_as_percent_of_the_mean_size": 7.1, "mean_absolute_difference_in_changes_between_members_as_percent_of_their_mean_size": 72.7}, "CCSD(T) against ωB97M-V": {"on_each_member's_sign": {"agree": 3, "disagree": 0}, "on_each_pair's_order": {"agree": 2, "disagree": 0, "too_close_to_tell": 1}, "mean_difference": -0.0233, "mean_absolute_difference_as_percent_of_the_mean_size": 4.5, "mean_absolute_difference_in_changes_between_members_as_percent_of_their_mean_size": 61.4}}}, {"quantity": "the peak of the total cross section for ionisation by electrons, in Å²", "methods_and_checks": ["The binary-encounter-Bethe (BEB) model, on PySCF's Hartree–Fock orbitals with its threshold moved to DFT's ionisation energy, or on G₀W₀'s levels from ωB97X-D3(BJ). Both have core potentials beyond Ne. On 1 measured peak cross section of a transition metal's compound, BEB on Hartree–Fock's levels is off by 0.30 Å² (2.0%), but that is too few to judge."], "members": [{"member": "WBr2", "BEB on Hartree–Fock's levels": 13.0, "BEB on G₀W₀'s levels": 14.8}, {"member": "WOBr2", "note": "The singlet of WOBr2 lies too close to its triplet to be sure of its spin.", "BEB on Hartree–Fock's levels": 12.7, "BEB on G₀W₀'s levels": 14.6}, {"member": "WO2Br2", "BEB on Hartree–Fock's levels": 12.9, "BEB on G₀W₀'s levels": 14.8}], "agreement": {"BEB on G₀W₀'s levels against BEB on Hartree–Fock's levels": {"on_each_member's_sign": {"agree": 3, "disagree": 0}, "on_each_pair's_order": {"agree": 2, "disagree": 0, "too_close_to_tell": 1}, "mean_difference": 1.87, "mean_absolute_difference_as_percent_of_the_mean_size": 14.5, "mean_absolute_difference_in_changes_between_members_as_percent_of_their_mean_size": 33.3}}}, {"quantity": "the mean static electronic polarisability, in Å³", "methods_and_checks": ["ωB97M-V without its VV10 term, in PySCF, with all electrons in x2c-TZVPPall and diffuse functions. The polarisability is the electronic part alone, from the dipole in small static fields. The check that follows covers only the members that are marked as within it. On 16 measured polarisabilities (of hydrides, halides, three metallocenes and OsO4), ωB97M-V is off by a mean of 0.31 Å³ (3.6%), which passes the limit of 6% that was set beforehand, as do its trends."], "members": [{"member": "WBr2", "ωB97M-V": 13.3}, {"member": "WOBr2", "note": "The singlet of WOBr2 lies too close to its triplet to be sure of its spin.", "ωB97M-V": 12.8}, {"member": "WO2Br2", "ωB97M-V": 12.7}]}]}